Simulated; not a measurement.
{"material": "amorphous As₄₀Ge₂₀Te₄₀", "nominal_atomic_percent": {"As": 40.0, "Ge": 20.0, "Te": 40.0}, "how_its_cells_were_made": "A learned potential (a NEP) cooled 6 melts of about 100 atoms (starting temperature 1200 K) at 0.7 K/ps, under 0.3 GPa, and another, PET-MAD, annealed them. VASP, in r²SCAN+rVV10 without spin, then relaxed each glass's atoms and volume at 0 K. The melts were cooled under a load, which was chosen to bring six trial glasses near their measured densities. So fast a quench leaves more disorder than a real glass has, and the composition may really crystallise or unmix.", "cell": "Number 6 of 6. One cell's values scatter about the glass's.", "atoms_in_the_cell": {"As": 40, "Ge": 20, "Te": 40}, "structure": {"method": "A learned potential's quench, last relaxed in r²SCAN+rVV10 by our DFT code.", "cubic_cell_side_angstrom": 14.478, "positions_angstrom": {"As": [[2.23, 13.48, 8.0], [8.98, 8.89, 14.37], [2.69, 9.57, 10.43], [1.15, 13.89, 2.88], [12.14, 12.51, 7.54], [1.6, 13.18, 11.51], [0.71, 0.73, 13.94], [2.49, 0.37, 1.08], [13.41, 14.09, 9.0], [0.13, 11.04, 2.28], [6.8, 13.14, 5.86], [3.69, 7.1, 7.5], [9.24, 12.83, 5.41], [9.2, 12.92, 9.4], [7.18, 0.58, 7.37], [5.77, 3.79, 7.92], [6.83, 1.2, 10.87], [13.21, 2.6, 11.19], [11.31, 2.29, 9.57], [4.38, 5.06, 6.32], [9.17, 7.61, 3.32], [13.73, 2.51, 0.44], [0.37, 0.55, 7.2], [5.25, 0.26, 12.53], [3.56, 11.92, 10.82], [4.96, 1.59, 7.05], [6.85, 13.69, 9.4], [14.2, 4.3, 9.64], [11.01, 7.1, 9.53], [4.68, 11.26, 12.93], [12.12, 4.24, 8.27], [0.58, 12.27, 9.44], [0.77, 4.26, 1.22], [10.17, 14.0, 7.4], [9.67, 3.66, 10.85], [4.62, 8.96, 11.96], [5.37, 2.27, 4.67], [10.9, 4.12, 4.73], [2.95, 11.57, 0.18], [13.61, 12.26, 0.31]], "Ge": [[7.47, 8.47, 11.33], [10.68, 1.27, 1.13], [0.96, 11.56, 13.24], [6.0, 6.56, 1.05], [8.66, 10.68, 8.48], [4.49, 2.42, 13.45], [6.0, 7.86, 7.88], [6.91, 14.2, 14.26], [7.64, 3.35, 4.56], [10.25, 12.62, 13.89], [2.51, 2.66, 2.03], [8.99, 1.66, 12.1], [2.65, 9.3, 1.1], [2.11, 2.4, 12.75], [4.46, 4.08, 9.97], [2.09, 4.07, 6.3], [1.01, 2.75, 8.21], [9.23, 6.71, 7.02], [11.61, 4.25, 12.28], [6.67, 0.24, 3.97]], "Te": [[3.74, 9.19, 3.48], [3.31, 12.77, 4.15], [9.52, 10.32, 6.05], [12.51, 6.65, 11.64], [8.09, 2.1, 0.02], [10.07, 9.45, 10.39], [3.06, 6.24, 9.88], [1.2, 4.8, 13.16], [1.86, 2.07, 4.54], [8.24, 5.12, 2.66], [9.1, 1.32, 3.68], [7.92, 12.11, 12.95], [10.11, 13.06, 1.9], [12.8, 2.91, 6.11], [8.44, 6.68, 13.07], [7.3, 6.42, 9.59], [12.53, 8.77, 8.14], [11.21, 0.31, 12.65], [0.49, 7.74, 7.54], [5.85, 13.23, 1.99], [6.04, 10.36, 8.66], [5.7, 4.38, 12.22], [7.07, 9.01, 1.71], [7.0, 7.31, 5.57], [10.98, 4.32, 0.29], [2.82, 1.97, 10.13], [4.0, 6.47, 2.91], [2.08, 11.52, 6.27], [3.76, 7.53, 13.96], [10.92, 8.03, 1.45], [11.29, 6.7, 5.01], [0.65, 9.27, 12.02], [12.61, 10.64, 3.95], [0.16, 8.52, 1.36], [12.82, 13.19, 5.08], [5.02, 3.23, 1.42], [0.72, 6.08, 5.3], [9.06, 3.93, 6.73], [11.93, 10.66, 13.55], [13.07, 1.26, 2.61]]}}, "density": {"method": "The volume that VASP's r²SCAN+rVV10 gave after the learned potential's quench.", "known_error": "It was about 4% under the measured density in 32 chalcogenide glasses and films.", "g_per_cm3": 5.23}, "thermal_conductivity": {"method": "Calculated by the harmonic theory of Allen and Feldman, in r²SCAN+rVV10 without spin, by our plane-wave PAW DFT code. That relaxed the cell's atoms again at its volume, to 0.003 eV/Å, and found its force constants by perturbation theory, at 300 eV and Γ. They were interpolated to 4×4×4 wavevectors. The long-ranged forces of the Born charges are left out in this cell, where the filled and empty levels at that k-point, which may be a defect's, lie within 0.5 eV, and the levels there are smeared by 0.05 eV. A mode's diffusivity sums its couplings to the others by the heat flux, and we gave that sum's delta function a Gaussian's standard deviation of 0.37 meV, which is four spacings of the lower half of the modes. The modes have Bose–Einstein statistics, and the structure is frozen at every temperature. Anharmonicity, the long free paths of sound waves, any electrons' heat and a film's interfaces are left out.", "known_error": "It usually reads low, and it failed its check on changes. For about 35 chalcogenide glasses and films at room temperature, it gave a median of about 0.75 of the measured value, and 0.6 to 1.15 for eight in ten. Most bulk selenides read about 0.7, as did Ge₂Sb₂Te₅, the best-measured film, while one laboratory's films and two Te-rich glasses mostly read high. It followed the changes among bulk Ge–Ga–Se glasses, but among like tellurides it did worse than assuming none. Other temperatures are unchecked, and many such glasses soften or crystallise below 600 K.", "at_300_k_w_per_m_k": 0.141, "along_x_y_and_z_at_300_k_w_per_m_k": [0.152, 0.115, 0.156], "by_temperature_w_per_m_k": {"100 K": 0.13, "150 K": 0.136, "200 K": 0.139, "250 K": 0.14, "300 K": 0.141, "400 K": 0.142, "500 K": 0.142, "600 K": 0.142}}, "run_times": ["r²SCAN+rVV10 relaxation, perturbation theory and Allen–Feldman sums in our DFT code (100 atoms): 961 s on 16 vCPUs (AMD EPYC)."]}